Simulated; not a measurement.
{"formula": "Na2Ge(OH)6", "space_group": "R-3", "property": "band gap", "method": {"name": "HSE06, without phonons or spin–orbit coupling, but for the values that name the coupling", "program": "dft"}, "values": {"band_gap_eV": 6.27, "gap_type": "direct", "valence_top_at": "Γ", "conduction_bottom_at": "Γ", "least_direct_gap_eV": 6.27, "band_gap_with_spin_orbit_eV": 6.26}, "structure": {"cell": {"a": 5.701, "c": 13.258}, "sites": [["Na", "6c", 0, 0, 0.3053], ["Ge", "3a", 0, 0, 0], ["O", "18f", 0.0353, 0.4221, 0.7474], ["H", "18f", 0.022, 0.5333, 0.8001]], "relaxed_in": "r²SCAN+rVV10", "starting_structure": "a calculated one, made by putting other elements into a structure from the Materials Project or the Crystallography Open Database and relaxing it with the learned potential PET-OMat"}, "ground_state": {"method": "r²SCAN+rVV10", "program": "dft", "energy_above_hull_meV_per_atom": 0, "band_gap_eV": 4.98, "magnetic_order": "none"}, "notes_on_the_results": {"notes": ["The gap with spin–orbit coupling is HSE06's, less the 0.01 eV that the coupling takes from the gap in r²SCAN on this structure."], "on_the_method": {"known_error": "In our tests on 19 crystals other than halides to which it gave over 6 eV, HSE06 missed the measured gap, mostly an edge of absorption, by 0.65 eV on average, and was usually too narrow."}}, "run_times": {"this_property": ["HSE06 single point with band energies (15 atoms, 50 k-points, bands at 3 k-points): 19 s on 16 vCPUs (Intel Xeon).", "r²SCAN single point, 2 runs (15 atoms): 5 s (4×4×4 k-mesh) and 13 s (7×7×7 k-mesh) on 4 vCPUs (Intel Xeon).", "r²SCAN single point with band energies, 2 runs (15 atoms, 4×4×4 k-mesh): 5 s (bands at 3 k-points) and 17 s (bands at 90 k-points) on 4 vCPUs (Intel Xeon).", "r²SCAN+SOC single point with band energies (15 atoms, 4×4×4 k-mesh, with a search for the band edges over many further k-points): 6 s on 16 vCPUs (Intel Xeon).", "Together these used 9.3 vCPU-minutes.", "Of these, the runs added for a study of the band edges with spin–orbit coupling (methods run: r²SCAN, r²SCAN+SOC) used 4.3 vCPU-minutes.", "A calculation may also rest on runs that weren't added for it."]}}